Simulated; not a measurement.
{"formula": "Sc8P3Te4Se", "space_group": "R-3m", "property": "electric field gradients and quadrupole couplings", "method": {"name": "r²SCAN", "program": "dft", "known_error": "In our tests on 74 crystals, 83 quadrupole couplings of various elements lay typically 10% from the measured ones, and within 25% four times in five, though small ones can be far off."}, "notes": ["The gradients are for atoms at rest. Vzz is the tensor's principal value of largest size. A coupling is the size of eQVzz/h, for the isotope's tabulated quadrupole moment Q (Stone, IAEA, INDC(NDS)-0833, 2021). A site's number counts its element's sites in the structure's order.", "Spin–orbit coupling is left out, which can move the gradients at and beside Te. In our tests it moved some heavy elements' by next to nothing, and Bi's in Bi₂Se₃ by over half."], "caution": "Some of these results are doubtful; see the notes after them.", "structure": {"cell": {"a": 7.846, "c": 19.949}, "sites": [["Sc", "6c", 0, 0, 0.2351], ["Sc", "18h", 0.1598, 0.8402, 0.0975], ["P", "9d", 0.5, 0, 0.5], ["Te", "3a", 0, 0, 0], ["Te", "9e", 0.5, 0, 0], ["Se", "3b", 0, 0, 0.5]], "relaxed_in": "r²SCAN", "starting_structure": "a calculated one from the Alexandria database"}, "values": {"sites": {"Sc1": {"Vzz_1e21_V_per_m2": -0.03}, "Sc2": {"Vzz_1e21_V_per_m2": 1.23, "asymmetry": 0.27, "Vzz_axis": "along its bonds to Se and Te", "isotope": "45Sc", "quadrupole_coupling_size_MHz": 6.55, "highest_NQR_line_MHz": 1.39}, "P": {"Vzz_1e21_V_per_m2": 0.16, "asymmetry": 0.69}, "Te1": {"Vzz_1e21_V_per_m2": 5.9, "asymmetry": 0.0}, "Te2": {"Vzz_1e21_V_per_m2": 5.77, "asymmetry": 0.5}, "Se": {"Vzz_1e21_V_per_m2": -1.72, "asymmetry": 0.0}}}, "ground_state": {"method": "r²SCAN", "program": "dft", "energy_above_hull_meV_per_atom": 27, "magnetic_order": "none"}, "notes_on_the_results": {"notes": ["At P, Te1, Te2 and Se, a coarser mesh of k-points may change the gradient by up to a quarter, or by 0.04 × 10²¹ V/m² where it is small.", "At Sc1 the asymmetry comes out as 0.00, with Vzz along c, and 45Sc's coupling and highest NQR line as 0.183 and 0.039 MHz. Only Vzz is given as a value, and it shows only that the gradient is near zero, since in a metal so small a one may be mostly the k-mesh's noise."]}, "run_times": {"this_property": ["r²SCAN single point with electric field gradients, 2 runs (16 atoms): 7 s (320 k-points) and 15 s (8×8×8 k-mesh) on 16 vCPUs (AMD EPYC)."]}}